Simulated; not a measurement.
{"fragment": "BOC(CH3)(CHC(CH3)(O))", "formula": "BC5H7O2", "face": "Mo(111)", "about": "Part of a network of reactions for the thermal atomic layer deposition of Mo on itself. The slab was cut from the crystal at rev-vdW-DF2's lattice (a = 3.149 Å), and is 9.7 Å thick, with its lowest 50% of atoms held. In rev-vdW-DF2 its surface energy is 8% above that of the lowest face that was tried, (110). In rev-vdW-DF2's tests of this slab with Cl, CO and an adatom, a finer k-mesh than the energies' moved an energy of adsorption by up to 0.03 eV (1.5%), a wider cell (where the site was the same) by 0.010 eV (0.6%), and more held layers by 0.06 eV (3.7%), where the percentages are of those energies' mean size.", "method": "Plane-wave PAW DFT. rev-vdW-DF2 made the structures and vibrations, from starts that learned potentials proposed, and r²SCAN+rVV10, optB88-vdW and RPBE are single points on those structures. optB88-vdW is close kin to rev-vdW-DF2, so their agreement shows little, and RPBE has no dispersion, so it binds large fragments too weakly. A star marks what is adsorbed. Each fragment is alone in its cell on a clean face, where a film that grows is crowded and rough. Energies are electronic, with no zero-point energy unless they say so. The slab is Mo84, with its lowest 42 atoms held, in a cell of 1.20 nm² by 27.5 Å, with a dipole correction. Its k-mesh is 2×2 shifted for structures and 3×3 shifted for energies, which are extrapolated from a Gaussian smearing of 0.2 eV. Each energy had a search for lower electronic states. rev-vdW-DF2's also tested for a magnet, and the other methods have spin only where it found one. Free molecules and solids were relaxed in rev-vdW-DF2 too, in cells and meshes of their own, and each method has one cutoff for them and the slab. Atoms count as bonded within 1.22 times the sum of their covalent radii plus 0.1 Å, and hollows of different stacking aren't told apart. Wavenumbers are with the slab held still, so by the reduced mass the stretch of a bond to one of its atoms is too low, by up to about half where that atom is much the lighter.", "search": "The learned potential PET-MAD relaxed 112 starts, which were made by docking it at random sites. It then tried 96 changes to the lowest. Another learned potential relaxed 144 more starts. DFT relaxed 5 of the proposed structures.", "known_errors": ["Against 9 binding energies of H, O and small molecules on Ru, Rh and Ir, derived from measurements, the mean absolute error was 0.33 eV (29% of the mean size) in rev-vdW-DF2, 0.49 (43%) in r²SCAN+rVV10, 0.33 (29%) in optB88-vdW and 0.29 (25%) in RPBE. In rev-vdW-DF2, all of them were too strong. RPBE's error is mostly that of NH₃ and two alkanes, which it binds too weakly or not at all. In rev-vdW-DF2, 7 differences between them of over 0.2 eV (0.61 on average) were 25% off, and 100% had the right sign. So rev-vdW-DF2 missed our pass mark (0.2 eV and 25%, with differences under 50% off and 85% right in sign). Trends between faces are barely tested. No measured case had a halogen, a precursor or a large ligand, or was on Mo or a compound.", "A random 75 early fragments were searched again, about three times as hard and from another seed. In rev-vdW-DF2 that found a state over 0.1 eV lower (3% of a mean formation energy) in 6 of them, by at most 0.8 eV. The larger ones among them had had about 50 to 65 starts on PET-MAD, where later ones have 112."], "first_starts_that_became_something_else_on_PET-MAD": {"cyclo[BC(CH3)(CHC(CH3)(O))O]*": 4, "B(C(CH3)(CHC(CH3)(O)))(O)*": 1, "CH3CCC(CH3)O* + BO* + H*": 1, "CH3CCHC(CH3)O* + BO*": 1}, "formation_energy_eV": {"reaction": "BH3(g) + 2 H2O(g) + 5 CH4(g) → BOC(CH3)(CHC(CH3)(O))* + 10 H2(g)", "rev-vdW-DF2": 1.19, "r²SCAN+rVV10": 1.54, "optB88-vdW": 1.23, "RPBE": 3.84, "range": "2.65 eV, 136% of their mean size (0.35 eV without RPBE)", "signs": "agree"}, "in_rev-vdW-DF2": {"bonded": "B to 4 Mo; O to 1 Mo (×2); C to 2 Mo; C to 1 Mo", "bonds_to_the_slab_Å": {"B1–Mo(s)": [2.27, 2.28, 2.42, 2.43], "O2–Mo(s)": [2.25], "C3–Mo(s)": [2.24, 2.53], "C8–Mo(s)": [2.44], "O15–Mo(s)": [2.03]}, "own_bonds_Å": {"B1–O2": 1.43, "O2–C3": 1.48, "C3–C4": 1.52, "C3–C8": 1.5, "C8–C10": 1.41, "C10–C11": 1.5, "C10–O15": 1.31}, "bader_charge_e": -1.57, "bader_charges_e": {"B1": 0.2, "O2": -1.27, "C3": 0.07, "C4": 0.02, "C8": -0.24, "C10": 0.69, "C11": 0.02, "O15": -1.17}, "work_function_eV": {"clean": 4.27, "with_it": 3.9}, "d_band_centre_of_the_bonded_atoms_when_clean_eV": -0.15, "largest_move_of_a_slab_atom_Å": 0.15, "wavenumbers_cm-1": "87 104 119 136 152 179 200 224 252 262 296 322 365 394 422 472 517 564 580 696 761 893 933 945 976 994 1042 1056 1137 1153 1318 1338 1351 1381 1391 1405 1425 1446 2869 2888 2905 2928 2953 3033 3049", "poses_and_their_eV_above_it_on_the_structures_mesh": [["B to 4 Mo; O to 1 Mo (×2); C to 2 Mo; C to 1 Mo", 0.0], ["B to 4 Mo; C to 1 Mo; C to 2 Mo (×2); O to 1 Mo", 0.0], ["B to 4 Mo; C to 1 Mo (×3); C to 2 Mo; O to 1 Mo", 0.01], ["B to 4 Mo; O to 1 Mo; C to 1 Mo (×2); C to 2 Mo; O to 2 Mo", 0.07], ["B to 4 Mo; C to 1 Mo (×2); C to 2 Mo (×2); O to 1 Mo", 0.09]], "structure_Å": "B1 0.00 0.00 0.62; O2 -0.85 -0.23 1.74; C3 -2.25 0.27 1.69; C4 -3.01 -0.51 2.75; H5 -4.06 -0.22 2.76; H6 -2.56 -0.34 3.74; H7 -2.97 -1.60 2.56; C8 -2.22 1.76 1.88; H9 -1.31 2.10 2.41; C10 -3.39 2.47 2.22; C11 -3.37 3.76 2.98; H12 -2.36 4.18 3.07; H13 -4.02 4.50 2.48; H14 -3.79 3.59 3.98; O15 -4.58 2.00 1.93; Mo(s) -0.33 0.55 -1.55; Mo(s) 0.54 -1.94 -0.72; Mo(s) -1.99 -1.30 0.11; Mo(s) 2.20 0.03 0.02; Mo(s) -2.87 1.03 -0.64; Mo(s) -1.21 3.02 0.05; Mo(s) -5.39 1.56 0.12"}, "run_times": ["a search for a fragment's poses with the learned potential PET-MAD (99 atoms): 1,398 s on 16 vCPUs (AMD EPYC).", "relaxations with a learned potential, and not DFT (99 atoms): 24 s on one shared H100.", "rev-vdW-DF2 relaxation of a slab, 6 runs (84 to 99 atoms): 71 to 591 s each on 16 vCPUs (AMD EPYC, Intel Xeon).", "rev-vdW-DF2 single point on a slab, with a search for lower electronic states, 4 runs (84 to 99 atoms): 73 to 1,670 s each on 16 vCPUs (AMD EPYC, Intel Xeon).", "r²SCAN+rVV10 single point on a slab, with a search for lower electronic states, 2 runs (84 to 99 atoms): 220 to 459 s each on 16 vCPUs (AMD EPYC, Intel Xeon).", "optB88-vdW single point on a slab, with a search for lower electronic states, 2 runs (84 to 99 atoms): 70 to 248 s each on 16 vCPUs (AMD EPYC, Intel Xeon).", "RPBE single point on a slab, with a search for lower electronic states, 2 runs (84 to 99 atoms): 67 to 80 s each on 16 vCPUs (AMD EPYC).", "rev-vdW-DF2 force constants of an adsorbate by finite differences in the DFT code, 3 runs (99 atoms): 659 to 2,078 s each on 16 vCPUs (AMD EPYC, Intel Xeon)."]}